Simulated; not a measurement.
{"fragment": "Al(C2H5)F2", "formula": "AlC2H5F2", "face": "γ-TiAl(110)", "about": "Part of a network of reactions for the thermal atomic layer deposition of TiAl on itself. The slab was cut from the crystal at rev-vdW-DF2's lattice (a = 2.808, c = 4.064 Å), and is 8.4 Å thick, with its lowest 57% of atoms held and Al outermost. Its indices are those of the usual four-atom cell, whose a is √2 times that one. In rev-vdW-DF2 it had the lowest surface energy, by only 1 to 3%, of 8 endings of 5 low-index faces that aren't polar, each in its smallest cell, at chemical potentials midway between those of the film's equilibria with its two neighbouring solids. In rev-vdW-DF2's tests of this slab with Cl, CO and an adatom, a finer k-mesh than the energies' moved an energy of adsorption by up to 0.02 eV (1.3%), a wider cell (where the site was the same) by 0.02 eV (1.4%), and more held layers by 0.09 eV (6.0%), where the percentages are of those energies' mean size. The film is taken to be this form of the crystal, though it may grow in another, or be amorphous. The clean slab has no moment in rev-vdW-DF2, but r²SCAN+rVV10 has a magnetic state that is 5 meV an atom lower, which isn't used.", "method": "Plane-wave PAW DFT. rev-vdW-DF2 made the structures and vibrations, from starts that learned potentials proposed, and r²SCAN+rVV10, optB88-vdW and RPBE are single points on those structures. optB88-vdW is close kin to rev-vdW-DF2, so their agreement shows little, and RPBE has no dispersion, so it binds large fragments too weakly. A star marks what is adsorbed. Each fragment is alone in its cell on a clean face, where a film that grows is crowded and rough. Energies are electronic, with no zero-point energy unless they say so. The slab is Al48Ti36, with its lowest 48 atoms held, in a cell of 1.37 nm² by 25 Å, with a dipole correction. Its k-mesh is 2×2 shifted for structures and 3×3 for energies, which are extrapolated from a Gaussian smearing of 0.2 eV. Each energy had a search for lower electronic states. rev-vdW-DF2's also tested for a magnet, and the other methods have spin only where it found one. Free molecules and solids were relaxed in rev-vdW-DF2 too, in cells and meshes of their own, and each method has one cutoff for them and the slab. Atoms count as bonded within 1.22 times the sum of their covalent radii plus 0.1 Å, and hollows of different stacking aren't told apart. Wavenumbers are with the slab held still, so by the reduced mass the stretch of a bond to one of its atoms is too low, by up to about half where that atom is much the lighter.", "search": "The learned potential PET-MAD relaxed 112 starts, which were made by docking it at random sites. It then tried 96 changes to the lowest. Another learned potential relaxed 144 more starts. DFT relaxed 5 of the proposed structures.", "known_errors": ["Against 9 binding energies of H, O and small molecules on Ru, Rh and Ir, derived from measurements, the mean absolute error was 0.33 eV (29% of the mean size) in rev-vdW-DF2, 0.49 (43%) in r²SCAN+rVV10, 0.33 (29%) in optB88-vdW and 0.29 (25%) in RPBE. In rev-vdW-DF2, all of them were too strong. RPBE's error is mostly that of NH₃ and two alkanes, which it binds too weakly or not at all. In rev-vdW-DF2, 7 differences between them of over 0.2 eV (0.61 on average) were 25% off, and 100% had the right sign. So rev-vdW-DF2 missed our pass mark (0.2 eV and 25%, with differences under 50% off and 85% right in sign). Trends between faces are barely tested. No measured case had a halogen, a precursor or a large ligand, or was on Mo or a compound.", "In all 26 whole reactions that were checked against tabulated enthalpies (of metal halides, carbonyls and RuO₄), all four methods put the way from the gaseous precursor to the film too far uphill, by a mean 1.6 to 1.9 eV a molecule (47% to 57% of the mean size). Their spread doesn't show this error, and how it's shared among the steps is unknown.", "A random 75 early fragments were searched again, about three times as hard and from another seed. In rev-vdW-DF2 that found a state over 0.1 eV lower (3% of a mean formation energy) in 6 of them, by at most 0.8 eV. The larger ones among them had had about 50 to 65 starts on PET-MAD, where later ones have 112."], "first_starts_that_became_something_else_on_PET-MAD": {"AlF2* + C2H5*": 1, "Al(C2H5)F* + F*": 1}, "adsorption_energy_eV": {"reaction": "Al(C2H5)F2(g) → Al(C2H5)F2*", "rev-vdW-DF2": -1.97, "r²SCAN+rVV10": -2.26, "optB88-vdW": -2.01, "RPBE": -1.24, "range": "1.02 eV, 55% of their mean size (0.29 eV without RPBE)", "signs": "agree"}, "formation_energy_eV": {"reaction": "Al(solid) + 2 CH4(g) + 2 HF(g) → Al(C2H5)F2* + 2.5 H2(g)", "rev-vdW-DF2": -3.22, "r²SCAN+rVV10": -3.38, "optB88-vdW": -3.56, "RPBE": -2.19, "range": "1.37 eV, 44% of their mean size (0.34 eV without RPBE)", "signs": "agree"}, "desorption": {"about": "Whole, by detailed balance with an ideal gas, assuming that every collision sticks with no barrier, on 15 sites a nm². It may react sooner. The adsorbate's atoms vibrate harmonically on a rigid slab, with imaginary modes and those under 50 cm⁻¹ raised to that, which understates the entropy of what is loosely bound.", "°C": [200, 300, 400], "rev-vdW-DF2_zero_point_change_on_adsorbing_eV": -0.0, "free_energy_of_adsorption_at_10_Pa_eV": {"rev-vdW-DF2": [-0.59, -0.31, -0.04], "r²SCAN+rVV10": [-0.88, -0.6, -0.33], "optB88-vdW": [-0.63, -0.35, -0.08], "RPBE": [0.13, 0.41, 0.69]}, "log10_rate_constant_per_s": {"rev-vdW-DF2": [-2.4, 1.1, 3.6], "r²SCAN+rVV10": [-5.5, -1.4, 1.4], "optB88-vdW": [-2.8, 0.8, 3.3], "RPBE": [5.3, 7.5, 9.0], "range": [10.8, 8.9, 7.6], "range_without_RPBE": [3.1, 2.5, 2.2]}}, "in_rev-vdW-DF2": {"bonded": "Al to 4 Al and 1 Ti; F to 1 Al (×2)", "bonds_to_the_slab_Å": {"Al1–Al(s)": [2.81, 2.82, 3.05, 3.09], "Al1–Ti(s)": [2.86], "F9–Al(s)": [1.88], "F10–Al(s)": [1.87]}, "own_bonds_Å": {"Al1–C2": 1.97, "C2–C5": 1.53, "Al1–F9": 1.86, "Al1–F10": 1.86}, "bader_charge_e": -1.03, "bader_charges_e": {"Al1": 1.64, "C2": -0.64, "C5": 0.03, "F9": -0.97, "F10": -0.97}, "work_function_eV": {"clean": 4.29, "with_it": 4.48}, "d_band_centre_of_the_bonded_atoms_when_clean_eV": 1.13, "largest_move_of_a_slab_atom_Å": 0.16, "wavenumbers_cm-1": "39 77 90 110 118 148 170 184 230 266 323 356 430 460 583 598 898 930 997 1170 1214 1355 1389 1436 1453 2895 2901 2930 2959 2963", "poses_and_their_eV_above_it_on_the_structures_mesh": [["Al to 4 Al and 1 Ti; F to 1 Al (×2)", 0.0], ["Al to 4 Al and 1 Ti; F to 1 Al (×2)", 0.03]], "structure_Å": "Al1 0.00 0.00 1.59; C2 -0.10 1.18 3.17; H3 -0.01 0.49 4.03; H4 -1.12 1.59 3.24; C5 0.92 2.31 3.30; H6 1.96 1.94 3.23; H7 0.84 2.85 4.26; H8 0.80 3.06 2.50; F9 1.45 -1.12 1.93; F10 -1.41 -1.17 1.91; Ti(s) 0.02 0.17 -1.26; Al(s) -2.04 -1.27 0.15; Al(s) 2.08 -1.27 0.16; Al(s) -2.03 1.59 -0.04; Al(s) 2.09 1.58 -0.04"}, "run_times": ["a search for a fragment's poses with the learned potential PET-MAD (94 atoms): 832 s on 16 vCPUs (AMD EPYC).", "relaxations with a learned potential, and not DFT (94 atoms): 41 s on one shared H100.", "rev-vdW-DF2 relaxation of a slab, 6 runs (84 to 94 atoms): 24 to 324 s each on 16 vCPUs (AMD EPYC, Intel Xeon).", "rev-vdW-DF2 single point on a slab, with a search for lower electronic states, 3 runs (84 to 94 atoms): 22 to 381 s each on 16 vCPUs (AMD EPYC, Intel Xeon).", "r²SCAN+rVV10 single point on a slab, with a search for lower electronic states, 2 runs (84 to 94 atoms): 85 to 190 s each on 16 vCPUs (AMD EPYC).", "optB88-vdW single point on a slab, with a search for lower electronic states, 2 runs (84 to 94 atoms): 35 to 46 s each on 16 vCPUs (AMD EPYC).", "RPBE single point on a slab, with a search for lower electronic states, 2 runs (84 to 94 atoms): 26 to 73 s each on 16 vCPUs (AMD EPYC).", "rev-vdW-DF2 force constants of an adsorbate by finite differences in the DFT code, 2 runs (94 atoms): 534 to 817 s each on 16 vCPUs (AMD EPYC, Intel Xeon)."]}